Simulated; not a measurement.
{"formula": "ZrNb3Ir6", "space_group": "P2_1/m", "property": "electric field gradients and quadrupole couplings", "method": {"name": "r²SCAN", "program": "dft", "known_error": "These runs use's own PAW data, which differ from the ground state's."}, "notes": ["The gradients are for atoms at rest. Vzz is the tensor's principal value of largest size. A coupling is the size of eQVzz/h, for the isotope's tabulated quadrupole moment Q (Stone, IAEA, INDC(NDS)-0833, 2021). A site's number counts its element's sites in the structure's order.", "Spin–orbit coupling is left out, which can move the gradients at and beside Ir. In our tests it moved some heavy elements' by next to nothing, and Bi's in Bi₂Se₃ by over half."], "caution": "Some of these results are doubtful; see the notes after them.", "structure": {"cell": {"a": 8.732, "b": 3.998, "c": 9.057, "beta": 91.43}, "sites": [["Zr", "2e", 0.0561, 0.25, 0.3809], ["Nb", "2e", 0.2504, 0.25, 0.0165], ["Nb", "2e", 0.4426, 0.25, 0.5917], ["Nb", "2e", 0.6523, 0.25, 0.2087], ["Ir", "2e", 0.1514, 0.25, 0.7068], ["Ir", "2e", 0.3567, 0.25, 0.2965], ["Ir", "2e", 0.5463, 0.25, 0.8991], ["Ir", "2e", 0.7527, 0.25, 0.5073], ["Ir", "2e", 0.8444, 0.25, 0.8079], ["Ir", "2e", 0.9448, 0.25, 0.0922]], "relaxed_in": "r²SCAN", "starting_structure": "a calculated one from the Alexandria database"}, "values": {"sites": {"Zr": {"Vzz_1e21_V_per_m2": -2.48, "asymmetry": 0.52, "isotope": "91Zr", "quadrupole_coupling_size_MHz": 10.6, "highest_NQR_line_MHz": 3.02}, "Nb1": {"Vzz_1e21_V_per_m2": 0.88, "asymmetry": 0.74, "isotope": "93Nb", "quadrupole_coupling_size_MHz": 6.8, "highest_NQR_line_MHz": 1.08}, "Nb2": {"Vzz_1e21_V_per_m2": 2.37, "asymmetry": 0.84, "isotope": "93Nb", "quadrupole_coupling_size_MHz": 18.3, "highest_NQR_line_MHz": 2.87}, "Nb3": {"Vzz_1e21_V_per_m2": -2.21, "asymmetry": 0.49, "isotope": "93Nb", "quadrupole_coupling_size_MHz": 17.1, "highest_NQR_line_MHz": 2.79}, "Ir1": {"Vzz_1e21_V_per_m2": 7.13, "asymmetry": 0.38, "Vzz_axis": "at 48° to its shortest bond (to Nb)", "isotope": "191Ir", "quadrupole_coupling_size_MHz": 141, "highest_NQR_line_MHz": 72.0}, "Ir2": {"Vzz_1e21_V_per_m2": 4.47, "asymmetry": 0.64, "Vzz_axis": "at 59° to its shortest bond (to Nb)", "isotope": "191Ir", "quadrupole_coupling_size_MHz": 88.3, "highest_NQR_line_MHz": 47.0}, "Ir3": {"Vzz_1e21_V_per_m2": 5.04, "asymmetry": 0.32, "Vzz_axis": "at 45° to its shortest bond (to Ir)", "isotope": "191Ir", "quadrupole_coupling_size_MHz": 99.4, "highest_NQR_line_MHz": 50.6}, "Ir4": {"Vzz_1e21_V_per_m2": -4.13, "asymmetry": 0.95, "Vzz_axis": "at 76° to its shortest bond (to Nb)", "isotope": "191Ir", "quadrupole_coupling_size_MHz": 81.4, "highest_NQR_line_MHz": 46.5}, "Ir5": {"Vzz_1e21_V_per_m2": 8.36, "asymmetry": 0.36, "Vzz_axis": "along b", "isotope": "191Ir", "quadrupole_coupling_size_MHz": 165, "highest_NQR_line_MHz": 84.3}, "Ir6": {"Vzz_1e21_V_per_m2": 3.97, "asymmetry": 0.87, "Vzz_axis": "towards a neighbouring Nb", "isotope": "191Ir", "quadrupole_coupling_size_MHz": 78.3, "highest_NQR_line_MHz": 43.8}}}, "ground_state": {"method": "r²SCAN", "program": "dft", "energy_above_hull_meV_per_atom": 47, "magnetic_order": "none"}, "notes_on_the_results": {"notes": ["At Ir4, a coarser mesh of k-points changes the gradient by 5%.", "At Ir6, a coarser mesh of k-points changes the gradient by 7%.", "By Löwdin's projections in the DFT code, Ir1's d orbitals hold 7.94 electrons, and dxy + dx²−y² − (dxz + dyz)/2 − dz² is −0.07, with z along the axis of Vzz; Ir3's d orbitals hold 7.91 electrons, and dxy + dx²−y² − (dxz + dyz)/2 − dz² is −0.02, with z along the axis of Vzz; Ir5's d orbitals hold 7.91 electrons, and dxy + dx²−y² − (dxz + dyz)/2 − dz² is +0.05, with z along the axis of Vzz. These counts move charge from anions to cations, so they compare only between sites with like neighbours, and to about 0.03 electron. A positive imbalance makes Vzz more positive, but uneven p orbitals, which aren't counted, often outweigh it.", "The gradient at Ir1, Ir2, Ir3, Ir4, Ir5 and Ir6 is less sure than the known error says.", "At Zr, Nb1, Nb2 and Nb3, a coarser mesh of k-points may change the gradient by up to a quarter, or by 0.04 × 10²¹ V/m² where it is small.", "Where the asymmetry is near 1, Vzz's sign and axis say little."]}, "run_times": {"this_property": ["r²SCAN single point with electric field gradients (20 atoms, 600 k-points): 1.7 min on 16 vCPUs (Intel Xeon).", "r²SCAN single point with electric field gradients on a coarser k-mesh as a check (20 atoms, 300 k-points): 3.8 min on 4 vCPUs (Intel Xeon).", "r²SCAN single point (20 atoms, 300 k-points): 52 s on 16 vCPUs (Intel Xeon).", "Together these used 56 vCPU-minutes."]}}